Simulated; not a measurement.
{"formula": "Li2FeBr4", "space_group": "Cmmm", "property": "surface energy and band edges", "of": {"face": "(0 1 0)", "termination": "half a plane of FeBr2, with Br at 2.62 Å beneath it as cut"}, "method": {"name": "r²SCAN+U (U = 2.5 eV on Fe) on a slab", "program": "dft", "known_error": "Magnets with a gap are untested, and on ten faces of other crystals ionisation energies were on average 0.8 eV too low in r²SCAN and 0.4 eV off in HSE06, and up to 1.7 and 1.1 too low. No slab in those tests had a U."}, "notes": ["The slab was started in the crystal's magnetic order, and no other was tried at the face.", "The band edges are the crystal's own, and leave out the face's states in the gap.", "The moments are sizes, for each element's outermost atoms, however deep those lie. Each is within a sphere whose radius is about 0.4 of its atom's shortest bond, so a change in that bond at the face changes the value by that alone.", "The cut leaves half of one plane on each side, and a face that ends in a whole plane can have very different values.", "The cut breaks 6.6 Li–Br (2.71 Å) and 3.3 Fe–Br (2.62 Å) bonds per nm², for the two new faces together.", "The slab is bare and stoichiometric. A learned potential (PET-OMat) chose its cut and starting positions, from which r²SCAN+U relaxed it, with its middle held. A reconstruction may have been missed.", "The remaining notes are on the crystal's structure and ground state.", "In our tests on five chlorides and bromides, the gap in r²SCAN with a U was up to 1.5 eV too narrow.", "r²SCAN+U can choose the wrong magnetic order, or give one to a crystal that really has none."], "caution": "Some of these results are doubtful; see the notes after them.", "structure": {"cell": {"a": 7.832, "b": 10.814, "c": 3.877}, "sites": [["Li", "4e", 0.25, 0.25, 0], ["Fe", "2c", 0.5, 0, 0.5], ["Br", "4g", 0.2649, 0, 0], ["Br", "4j", 0, 0.2579, 0.5]], "relaxed_in": "r²SCAN+U (U = 2.5 eV on Fe)", "starting_structure": "a calculated one from the Materials Project", "slab": {"atoms": 56, "thickness_A": 21.6, "surface_cell": {"a": 3.88, "b": 15.66, "gamma": 90.0}}}, "values": {"surface_energy_J_per_m2": 0.17, "ionisation_energy_eV": 6.67, "electron_affinity_eV": 3.33, "gap_at_face_eV": 3.05, "empty_surface_states_below_conduction_bottom_eV": 0.29, "tensile_surface_stress_averaged_over_directions_N_per_m": 0.6, "outer_atoms_move_out_from_slab_middle_A": {"Fe": -0.22, "Br": 0.07}, "moment_within_spheres_of_topmost_atoms_μB": {"Fe": 3.61}, "their_moment_within_spheres_in_the_crystal_μB": {"Fe": 3.64}}, "ground_state": {"method": "r²SCAN+U", "program": "dft", "energy_above_hull_meV_per_atom": 2, "magnetic_order": "antiferromagnetic"}, "notes_on_the_results": {"notes": ["A calculation of the band edges in HSE06 failed.", "In the slab's middle, the orbitals that have a U started from the crystal's own filling. Near its faces they went on from a thinner slab's, which had started from that too. The free atoms were slightly shaken. Some or all of the outer Fe ions ended in another filling than the crystal's. The outer ions' other fillings weren't searched, and one may lie lower."]}, "run_times": {"this_property": ["The learned potential PET-OMat, first guess at the structure, which DFT may not use (14 atoms): 11 s on 4 vCPUs (AMD EPYC).", "The learned potential PET-OMat, screening and relaxations of candidate slabs, 3 runs (at most 96 atoms): from 43 s (1 face) to 6.5 min (13 faces) on 16 vCPUs (AMD EPYC), summing to 8.2 min.", "r²SCAN+U relaxation in a fixed cell, 9 runs (spin-polarised): from 38 s (14 atoms, 36 k-points, 4 steps) to 18 min (84 atoms, 4 k-points, cell with vacuum, 4 steps) on 16 vCPUs (AMD EPYC), summing to 55 min.", "r²SCAN+U single point (14 atoms, 36 k-points, spin-polarised): 18 s on 4 vCPUs (AMD EPYC).", "r²SCAN+U single point, 11 runs (spin-polarised): from 11 s (28 atoms, 24 k-points) to 2.4 min (84 atoms, 6 k-points, cell with vacuum) on 16 vCPUs (AMD EPYC), summing to 10 min.", "r²SCAN+U single point with band energies, 3 runs (spin-polarised, cell with vacuum): from 4.4 min (56 atoms, 12 k-points, bands at 26 k-points) to 5.4 min (84 atoms, 6 k-points, bands at 17 k-points) on 16 vCPUs (AMD EPYC), summing to 14 min.", "r²SCAN+U single point with band energies, 2 runs (14 atoms, bands at 1 k-point, spin-polarised): 13 s (20 k-points) and 20 s (30 k-points) on 4 vCPUs (AMD EPYC).", "HSE06 single point with band energies, 2 runs (14 atoms, 20 k-points, bands at 8 k-points, spin-polarised): 19 to 26 s each on 16 vCPUs (AMD EPYC).", "PBEsol+U single point, 2 runs (14 atoms, 8 k-points, spin-polarised): 6 s each on 4 vCPUs (AMD EPYC).", "PBEsol+U search for the lowest filling of the orbitals (14 atoms, 8 k-points, spin-polarised, light settings): 85 s on 4 vCPUs (AMD EPYC).", "HSE06 single point, with its SCF unconverged, 2 runs (56 atoms, 4 k-points, spin-polarised, cell with vacuum): 7.3 to 12 min each on 32 vCPUs (AMD EPYC).", "HSE06 single point, with its SCF unconverged, 4 runs (spin-polarised, cell with vacuum): from 2.1 min (28 atoms, 4 k-points) to 14 min (56 atoms, 2 k-points) on 16 vCPUs (AMD EPYC), summing to 30 min.", "Together these used 42 vCPU-hours.", "These runs were for 3 cuts of its faces together."]}}